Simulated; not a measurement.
{"formula": "Y3In2Al2", "space_group": "C2/m", "property": "optical response and colour of a metal", "method": {"name": "r²SCAN", "program": "dft", "known_error": "In our tests on 21 metals, its reflectance near 633 nm missed the measured one by 4 percentage points in the median, but by 19 to 28 in copper, TiN and AuAl₂, and in an earlier test by 38 in VN."}, "notes": ["The spectrum is that of independent particles, without local fields or spin–orbit coupling. The free electrons' damping isn't calculated, but taken as 0.1 eV. The transitions between bands are smeared by 0.1 eV, and their lifetimes, which would smooth peaks and dips, are left out.", "A reflectance is a flat surface's at normal incidence, and the colour is that of its mirror reflection in daylight. They and ε are means over polarisations. The film is free-standing and has that mean ε, and the sunlight is AM1.5G. The sphere is far smaller than the wavelength, and a value for a range is a mean over photon energy. The dip is the lowest clear local minimum from 390 to 750 nm, and its place is only rough.", "The lowest plasmon is taken as the first energy at which ε₁ rises through zero with an ε₂ under 2, or under 5 if that zero is sharp. The strongest peak of energy loss can lie far higher. Over 8 eV ε₁ often grazes zero, so the plasmon can be many eV wide, and another zero could have counted. Its energy hasn't been tested against measurement."], "caution": "The crystal's structure or ground state is in some doubt; see the notes after the results.", "structure": {"cell": {"a": 10.956, "b": 4.611, "c": 7.199, "beta": 105.34}, "sites": [["Y", "2a", 0, 0, 0], ["Y", "4i", 0.1636, 0, 0.6198], ["In", "4i", 0.4556, 0, 0.6868], ["Al", "4i", 0.3074, 0, 0.0561]], "relaxed_in": "r²SCAN", "starting_structure": "a calculated one from the Alexandria database"}, "values": {"unscreened_plasma_energy_of_free_electrons_eV": 3.01, "least_unscreened_plasma_energy_over_polarisations_eV": 2.74, "polarisation_of_plasmon_and_onset": "in the direction in which the crystal conducts best", "lowest_plasmon_eV": 12.81, "interband_onset_eV": null, "reflectance_percent": {"450 nm": 45, "550 nm": 48, "633 nm": 51, "650 nm": 51}, "permittivity_at_633_nm": {"ε1": -0.31, "ε2": 16}, "dip_in_reflectance": {"wavelength_nm": 420, "reflectance_percent": 43}, "interband_ε2": {"0.5 eV": 89, "0.75 eV": 48, "1 eV": 31, "1.25 eV": 19, "1.5 eV": 17, "2 eV": 15, "3 eV": 12, "5 eV": 7.9}, "plasmonic_quality_−ε1/ε2_at_633_nm": 0.02, "colour_CIELAB": {"L*": 75, "a*": 2, "b*": 4, "C*": 4}, "sunlight_absorbed_by_an_opaque_piece_percent": 45, "daylight_through_a_10_nm_film_percent": 32, "width_of_hyperbolic_range_eV": 0.0, "absorption_of_a_small_sphere_in_water_um2_per_um3": {"400 to 700 nm": 18, "700 to 1350 nm": 6.6}, "mean_interband_ε2_from_800_to_2500_nm": 37}, "ground_state": {"method": "r²SCAN", "program": "dft", "energy_above_hull_meV_per_atom": 76, "magnetic_order": "none", "kind_of_order_is_decided_in_this_method": false}, "notes_on_the_results": {"notes": ["The free electrons' plasma energy is 3.01 eV (3.4 at 33° from a, 2.8 at 17° from c and 2.7 along b). The plasmon is given for light polarised in the direction in which the crystal conducts best. That polarisation's ε₁ first rises through zero at 1.33 eV, but with an ε₂ of 17 that is too damped to count as a plasmon. The lowest zero that is sharp, or has little loss, is the plasmon at 12.81 eV.", "For light polarised in the direction in which the crystal conducts best, the ε₂ of the transitions between bands is already over 1 at 0.3 eV, the lowest energy that is looked at, so no onset is given. A clear window, in which it stays under 1 just above the plasmon, is looked for only where the plasmon lies under 5 eV.", "At 633 nm, by axis, ε is −6.8 + 14i at 31° from c, 1.9 + 18i at 47° from a and 4.0 + 14i along b. Depending on the polarisation, the reflectance runs from 44 to 60%, a contrast of 15 points by the unrounded values.", "The absorption of a small sphere of it in water has no strong, clear peak between 0.5 and 5 eV, but rises to 68 μm² per μm³ by 5 eV. The sphere's plasmon needs ε₁ near −3.5 and a small ε₂.", "From 1.28 eV to 3.76 eV, ε₁ is negative for one polarisation and positive for another, and that is the widest of several such stretches. But to count as hyperbolic it has to be larger in size than ε₂ in both, and no such range is 0.05 eV wide. Within that stretch it comes nearest at 2.16 eV, where ε is −5.3 + 12i at 35° from c and 4.4 + 14i along b.", "The remaining notes are on the crystal's structure and ground state.", "The magnetic order is undecided, since the lowest states are too close to rank with confidence."]}, "run_times": {"this_property": ["r²SCAN single point with independent-particle optics (7 atoms, 400 k-points, 200-point k-mesh for the optics, 98 bands, k·p interpolation between the k-points): 59 s on 4 vCPUs (AMD EPYC)."]}}